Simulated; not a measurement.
{"formula": "Cs2Li2ZrTe4", "space_group": "C222", "property": "band gap", "method": {"name": "HSE06, without phonons or spin–orbit coupling, but for the values that name the coupling", "program": "dft", "known_error": "In our tests on 150 semiconductors to which it gave 1 to 4 eV, HSE06 missed the measured gap by 0.3 eV on average, and was up to about 1 eV too narrow in ionic ones."}, "notes": ["The change that spin–orbit coupling makes to the gap is from HSE06 made self-consistent with it.", "Coordinates of k are in the reciprocal axes of the conventional cell."], "values": {"band_gap_eV": 2.38, "gap_type": "indirect", "valence_top_at": "zone-boundary point k = (0, 0, 0.5)", "conduction_bottom_at": "zone-boundary point k = (0, 1, 0)", "least_direct_gap_eV": 2.47, "least_direct_gap_at": "zone-boundary point k = (0, 0, 0.5)", "band_gap_with_spin_orbit_eV": 2.34, "least_direct_gap_with_spin_orbit_eV": 2.43}, "structure": {"cell": {"a": 6.704, "b": 14.946, "c": 6.697}, "sites": [["Cs", "4k", 0.25, 0.25, 0.2623], ["Li", "2a", 0, 0, 0], ["Li", "2c", 0.5, 0, 0.5], ["Zr", "2b", 0, 0.5, 0], ["Te", "8l", 0.2404, 0.398, 0.761]], "relaxed_in": "r²SCAN+rVV10", "starting_structure": "a calculated one, made by putting other elements into a structure from the Materials Project or the Crystallography Open Database and relaxing it with the learned potential PET-OMat"}, "ground_state": {"method": "r²SCAN+rVV10", "program": "dft", "energy_above_hull_meV_per_atom": 0, "band_gap_eV": 1.98, "band_gap_with_spin_orbit_eV": 1.94, "magnetic_order": "none"}, "run_times": {"this_property": ["HSE06 single point with band energies, 2 runs (9 atoms): 14 s (3×3×3 k-mesh, bands at 3 k-points) and 15 s (36 k-points, bands at 6 k-points) on 16 vCPUs (AMD EPYC).", "HSE06+SOC single point with band energies (9 atoms, 3×3×3 k-mesh, bands at 3 k-points): 1.9 min on 16 vCPUs (AMD EPYC).", "Together these used 38 vCPU-minutes."]}}